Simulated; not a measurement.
{"formula": "Y3Cu4Ga2", "space_group": "C2/m", "property": "optical response and colour of a metal", "method": {"name": "r²SCAN", "program": "dft", "known_error": "In our tests on 21 metals, its reflectance near 633 nm missed the measured one by 4 percentage points in the median, but by 19 to 28 in copper, TiN and AuAl₂, and in an earlier test by 38 in VN."}, "notes": ["The spectrum is that of independent particles, without local fields or spin–orbit coupling. The free electrons' damping isn't calculated, but taken as 0.1 eV. The transitions between bands are smeared by 0.1 eV, and their lifetimes, which would smooth peaks and dips, are left out.", "A reflectance is a flat surface's at normal incidence, and the colour is that of its mirror reflection in daylight. They and ε are means over polarisations. The film is free-standing and has that mean ε, and the sunlight is AM1.5G. The sphere is far smaller than the wavelength, and a value for a range is a mean over photon energy. The dip is the lowest clear local minimum from 390 to 750 nm, and its place is only rough.", "r²SCAN puts the filled d bands of Cu too high, so any transitions from them begin too low, in a true metal by some tenths of an eV.", "The lowest plasmon is taken as the first energy at which ε₁ rises through zero with an ε₂ under 2, or under 5 if that zero is sharp. The strongest peak of energy loss can lie far higher. Over 8 eV ε₁ often grazes zero, so the plasmon can be many eV wide, and another zero could have counted. Its energy hasn't been tested against measurement."], "structure": {"cell": {"a": 10.348, "b": 4.279, "c": 8.208, "beta": 111.88}, "sites": [["Y", "2a", 0, 0, 0], ["Y", "4i", 0.3528, 0, 0.3145], ["Cu", "4i", 0.0842, 0, 0.4152], ["Cu", "4i", 0.2768, 0, 0.9398], ["Ga", "4i", 0.3573, 0, 0.6916]], "relaxed_in": "r²SCAN", "starting_structure": "a calculated one from the Alexandria database"}, "values": {"unscreened_plasma_energy_of_free_electrons_eV": 3.89, "least_unscreened_plasma_energy_over_polarisations_eV": 3.26, "polarisation_of_plasmon_and_onset": "in the direction in which the crystal conducts best", "lowest_plasmon_eV": 13.3, "interband_onset_eV": null, "reflectance_percent": {"450 nm": 34, "550 nm": 60, "633 nm": 66, "650 nm": 67}, "permittivity_at_633_nm": {"ε1": -9.4, "ε2": 11}, "dip_in_reflectance": {"wavelength_nm": 440, "reflectance_percent": 34}, "interband_ε2": {"0.5 eV": 72, "0.75 eV": 62, "1 eV": 45, "1.25 eV": 31, "1.5 eV": 21, "2 eV": 10, "3 eV": 7.0, "5 eV": 8.6}, "plasmonic_quality_−ε1/ε2_at_633_nm": 0.87, "colour_CIELAB": {"L*": 81, "a*": -1, "b*": 24, "C*": 24}, "sunlight_absorbed_by_an_opaque_piece_percent": 36, "daylight_through_a_10_nm_film_percent": 44, "width_of_hyperbolic_range_eV": 0.0, "absorption_of_a_small_sphere_in_water_um2_per_um3": {"400 to 700 nm": 30, "700 to 1350 nm": 4.4}, "mean_interband_ε2_from_800_to_2500_nm": 45}, "ground_state": {"method": "r²SCAN", "program": "dft", "energy_above_hull_meV_per_atom": 27, "magnetic_order": "none"}, "notes_on_the_results": {"notes": ["The free electrons' plasma energy is 3.89 eV (4.7 along b, 3.6 at 38° from c and 3.3 at 16° from a). The plasmon is given for light polarised in the direction in which the crystal conducts best. That polarisation's ε₁ first rises through zero at 2.70 eV, but with an ε₂ of 5.4 that is too damped to count as a plasmon. The lowest zero that is sharp, or has little loss, is the plasmon at 13.30 eV.", "Up to 8 eV, the mean ε₂ of the transitions between bands has a local peak of 9.0 at 4.8 eV. For light polarised in the direction in which the crystal conducts best, the ε₂ of the transitions between bands is already over 1 at 0.3 eV, the lowest energy that is looked at, so no onset is given. A clear window, in which it stays under 1 just above the plasmon, is looked for only where the plasmon lies under 5 eV.", "At 633 nm, depending on the polarisation, the reflectance runs from 60 to 69%, a contrast of 9 points.", "Between 0.5 and 5 eV, a small sphere of it in water absorbs with its most prominent peak at 2.54 eV, where its cross-section for each volume is 44 μm² per μm³ and ε is −2.2 + 5.4i for the polarisation that absorbs most. By 5 eV that cross-section has risen further, to 59. The sphere's plasmon needs ε₁ near −3.5 and a small ε₂.", "From 3.85 eV to 5.16 eV, ε₁ is negative for one polarisation and positive for another, and that is the widest of several such stretches. But to count as hyperbolic it has to be larger in size than ε₂ in both, and no such range is 0.05 eV wide. Within that stretch it comes nearest at 4.64 eV, where ε is −1.8 + 8.6i at 50° from c and 2.3 + 10i along b."]}, "run_times": {"this_property": ["r²SCAN single point with independent-particle optics (9 atoms, 400 k-points, 200-point k-mesh for the optics, 134 bands, k·p interpolation between the k-points): 42 s on 16 vCPUs (AMD EPYC)."]}}